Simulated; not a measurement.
{"formula": "AuAsO3", "space_group": "C2/m", "property": "optical response and colour of a metal", "method": {"name": "r²SCAN", "program": "dft", "known_error": "In our tests on 21 metals, its reflectance near 633 nm missed the measured one by 4 percentage points in the median, but by 19 to 28 in copper, TiN and AuAl₂, and in an earlier test by 38 in VN."}, "notes": ["The spectrum is that of independent particles, without local fields or spin–orbit coupling. The free electrons' damping isn't calculated, but taken as 0.1 eV. The transitions between bands are smeared by 0.1 eV, and their lifetimes, which would smooth peaks and dips, are left out.", "A reflectance is a flat surface's at normal incidence, and the colour is that of its mirror reflection in daylight. They and ε are means over polarisations. The film is free-standing and has that mean ε, and the sunlight is AM1.5G. The sphere is far smaller than the wavelength, and a value for a range is a mean over photon energy.", "r²SCAN puts the filled d bands of Au too high, so any transitions from them begin too low, in a true metal by some tenths of an eV."], "caution": "The crystal's structure or ground state is in some doubt; see the notes after the results.", "values": {"unscreened_plasma_energy_of_free_electrons_eV": null, "polarisation_of_plasmon_and_onset": "none, as they are those of the mean ε", "lowest_plasmon_eV": null, "interband_onset_eV": null, "reflectance_percent": {"450 nm": 19, "550 nm": 17, "633 nm": 16, "650 nm": 16}, "permittivity_at_633_nm": {"ε1": 5.5, "ε2": 0.26}, "interband_ε2": {"0.5 eV": 2.4, "0.75 eV": 0.92, "1 eV": 0.56, "1.25 eV": 0.4, "1.5 eV": 0.32, "2 eV": 0.25, "3 eV": 0.45, "5 eV": 4.2}, "colour_CIELAB": {"L*": 48, "a*": 0, "b*": -4, "C*": 4}, "sunlight_absorbed_by_an_opaque_piece_percent": 84, "daylight_through_a_10_nm_film_percent": 91, "width_of_hyperbolic_range_eV": 0.0, "absorption_of_a_small_sphere_in_water_um2_per_um3": {"400 to 700 nm": 0.85, "700 to 1350 nm": 0.87}, "mean_interband_ε2_from_800_to_2500_nm": 0.73}, "structure": {"cell": {"a": 4.976, "b": 8.406, "c": 6.325, "beta": 104.47}, "sites": [["Au", "4g", 0, 0.1719, 0], ["As", "4h", 0, 0.3397, 0.5], ["O", "4i", 0.4386, 0, 0.6721], ["O", "8j", 0.1333, 0.1871, 0.3377]], "relaxed_in": "r²SCAN", "starting_structure": "a calculated one from the Open Quantum Materials Database"}, "ground_state": {"method": "r²SCAN", "program": "dft", "energy_above_hull_meV_per_atom": 57, "magnetic_order": "none"}, "notes_on_the_results": {"notes": ["In this method it is a semimetal, whose few free carriers depend on how the Fermi level is smeared. Their plasma energy comes out about 0.5 eV (0.6 at 28° from c, 0.4 at 13° from a and 0.3 along b), which is too rough to count as a value, and the plasmon gets none either.", "Up to 8 eV, the mean ε₂ of the transitions between bands has a local peak of 6.1 at 5.6 eV. It is already over 1 at 0.3 eV, the lowest energy that is looked at, so no onset is given. But it falls under 1 higher up. Counting only energies below 5 eV, it stays there longest from 0.72 eV, and that stretch ends at 3.20 eV.", "At 633 nm, depending on the polarisation, the reflectance runs from 14 to 17%, a contrast of 3 points.", "The absorption of a small sphere of it in water has no strong, clear peak between 0.5 and 5 eV, but rises to 22 μm² per μm³ by 5 eV. The sphere's plasmon needs ε₁ near −3.5 and a small ε₂.", "From 0.37 eV to 0.57 eV, ε₁ is negative for one polarisation and positive for another, and that is the widest of several such stretches. But to count as hyperbolic it has to be larger in size than ε₂ in both, and no such range is 0.05 eV wide. Within that stretch it comes nearest at 0.45 eV, where ε is −3.0 + 5.1i at 27° from c and 1.6 + 2.5i at 12° from a.", "The remaining notes are on the crystal's structure and ground state.", "The ground state's bands, in r²SCAN, touch or overlap only slightly, and that functional can close a real gap."]}, "run_times": {"this_property": ["r²SCAN single point with independent-particle optics (10 atoms, 486 k-points, 41 empty bands): 9.5 min on 16 vCPUs (AMD EPYC)."]}}